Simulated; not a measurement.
{"film": "amorphous Ga–Zn oxide (Ga:Zn = 5:1)", "defect": "an oxygen vacancy", "method": "Plane-wave PAW DFT in VASP 6.6.1, with the potentials In_d, Ga_d_GW, Zn, O and H, at 450 eV, in a periodic amorphous cell of about 72 metal atoms, made self-consistent at the one k-point (¼, ¼, ¼). Each run begins with a rough one in PBEsol, which in a charged cell gives a BRMIX warning, as it starts from neutral atoms. Every run is a single point at a structure that r²SCAN relaxed in our DFT code, in a cell that a learned potential had quenched. A defect's structure is a minimum from a search about one site. It needn't be the lowest there, nor its charge the stable one. The cell has one defect for about 100 O, and a uniform background cancels any charge. Its O are matched to the perfect film's by the least movement, which also names any vacant site, and a distance from the defect is from the nearest of that site and its H. r²SCAN and LAK are meta-GGAs, and HSE06 is a screened hybrid. A quadrupole coupling, as NMR sees it, is C_Q = eQV_zz/h, where V_zz is the largest principal value in size of the electric field gradient at the nucleus, with the atoms at rest and no spin. η is that tensor's asymmetry, from 0 to 1, and near 1 the sign of C_Q means little. Q is 2.85783 for ²H, −25.58 for ¹⁷O, 772 for ¹¹⁵In, 107 for ⁷¹Ga and 122 for ⁶⁷Zn, in mb (Pyykkö, Mol. Phys. 116, 1328, 2018), the last good to 8%. The cores are frozen, so their polarisation is left out. The atoms described are any H, any hydroxyl's O, the nearest metal to any H on metal and, where electrons are trapped, the nearby metal or pair of metals whose spheres gain most s electrons in r²SCAN. Beside an H, those must also match the metals that hold the electrons in our DFT code. If that leaves no O or no metal, the most changed one is added, which is that within 4 Å whose 1s level the defect moves most, up or down. In, Ga and Zn count as bonded to O within 2.65, 2.35 and 2.5 Å, and to H within 2.45, 2.2 and 2.25, and H to O within 1.3.", "film's_making": "The film is modelled by 8 cubic, periodic and stoichiometric cells of 174 atoms, with no surface and no hydrogen of their own. A learned potential cooled each from a melt, at 10 K/ps from 1,900 to 700 K, at no pressure. r²SCAN relaxed the cells to zero pressure, though a cube keeps a shear stress of about 1 GPa, and aged them: it put a vacancy (neutral, and +2) or a proton at each O, or a hydride beside each metal atom, relaxed, undid that and relaxed again, and kept any form that was over 0.04 eV lower with no O–O or metal–metal bond. A wider search can still find lower ones. A sputtered or ALD film isn't made so, and its structure may differ.", "known_errors": "Against PySCF's r²SCAN with all electrons in 11 small molecules, the gradients at In, Ga and Zn were on average 10 to 12% too small with the usual potentials, and 2 to 4% with semicore ones, which free the next s and p shells. With either they were about 4% too small at O, and 3% too large at H. In four cells of amorphous InGaZnO₄, semicore potentials raised In's by 10%, Ga's by 9% and Zn's by 4%. No value here is corrected for that. In five defects' cells with the usual potentials, a cutoff of 600 eV or four k-points moved an element's in r²SCAN by under 1% on average. No larger cell was tried, and no second code has repeated a film.", "lab_check": "Against seven measured couplings of Zn, Ga and O in crystalline oxides and hydroxides, r²SCAN's median miss was 20%, which misses our bar of 15%, LAK's 20% and HSE06's 18%. r²SCAN's were 20 to 26% too small at three Ga, 43% at the one Zn, and up to 17% too large at three O. With semicore potentials, which we tried afterwards, its median miss was 18%. We found none at In or H, or in a film.", "series": "Quadrupole couplings: oxygen vacancies in amorphous Ga–Zn oxide (Ga:Zn = 5:1)", "cell": {"name": "cell 4, site 130", "atoms_with_no_defect": "Ga60 Zn12 O102", "side_Å": 12.78, "film's_density_g/cm³": 5.2}, "charge": "0", "metals_about_the_vacant_site_in_the_perfect_film": "Ga3", "atoms_within_4_Å_of_the_defect_or_described_below,_by_their_numbers_in_this_cell,_xyz_in_Å": "the vacant site: 0.00 0.00 0.00; Ga 3: 0.45 -0.89 1.08; Ga 55: -1.03 1.11 0.65; O 90: -1.44 0.75 -1.28; Ga 44: -0.13 -0.04 -2.27; O 166: 1.50 -0.64 -1.62; O 144: 0.19 2.45 1.36; O 111: 1.84 -0.11 2.16; O 130: 1.41 -2.51 0.41; O 117: -0.69 -2.22 1.89; O 150: -2.35 0.96 2.04; Ga 34: 1.44 1.68 2.59; Ga 21: 2.94 0.59 -1.65; O 76: -2.32 2.55 0.14; O 74: -1.12 -1.39 -3.00; Ga 38: 2.09 -2.49 -1.34; Zn 63: 1.38 3.24 -0.20; O 107: 2.18 2.23 -1.68; Ga 27: -3.31 0.87 -1.46; O 86: 0.65 0.89 -3.73; O 131: 2.81 2.39 1.42", "nuclei": [{"nucleus": "¹⁷O of atom 117", "is": "the most changed O within 4 Å", "neighbours_(and_how_many_O_each_metal_has)": "Ga at 1.83 Å (4 O), Ga at 1.89 Å (5 O), Ga at 1.93 Å (3 O)", "from_the_defect_Å": 3.0, "in_the_perfect_film": "Ga at 1.85 Å (4 O), Ga at 1.87 Å (4 O), Ga at 1.91 Å (4 O)", "moved_from_there_Å": 0.12, "in_the_perfect_film_in_r²SCAN": {"C_Q_MHz": 5.49, "η": 0.12}, "C_Q_MHz": {"r²SCAN": 4.73, "LAK": 4.37, "HSE06": 4.93}, "η": {"r²SCAN": 0.23, "LAK": 0.24, "HSE06": 0.26}}, {"nucleus": "⁷¹Ga of atom 3", "is": "a metal with a share of the trapped electrons", "neighbours": "O at 1.92, 1.93 and 1.99 Å; nearest metal Ga at 2.53 Å", "from_the_defect_Å": 1.47, "in_the_perfect_film": "O at 1.81, 1.84, 1.85 and 1.87 Å; nearest metal Zn at 2.98 Å", "moved_from_there_Å": 0.38, "s_electrons_gained_in_r²SCAN": 0.13, "in_the_perfect_film_in_r²SCAN": {"C_Q_MHz": 13.1, "η": 0.51}, "C_Q_MHz": {"r²SCAN": 26.7, "LAK": 27.5, "HSE06": 27.6}, "η": {"r²SCAN": 0.76, "LAK": 0.82, "HSE06": 0.78}}, {"nucleus": "⁷¹Ga of atom 55", "is": "a metal with a share of the trapped electrons", "neighbours": "O at 1.92, 1.95, 2.00 and 2.01 Å; nearest metal Ga at 2.53 Å", "from_the_defect_Å": 1.65, "in_the_perfect_film": "O at 1.87, 1.88, 1.91, 1.92 and 2.03 Å; nearest metal Ga at 2.81 Å", "moved_from_there_Å": 0.35, "s_electrons_gained_in_r²SCAN": 0.06, "in_the_perfect_film_in_r²SCAN": {"C_Q_MHz": -21.2, "η": 0.45}, "C_Q_MHz": {"r²SCAN": -17.4, "LAK": -18.7, "HSE06": -18.3}, "η": {"r²SCAN": 0.47, "LAK": 0.43, "HSE06": 0.44}}], "other_atoms_within_4_Å": {"columns": "the atom (and its neighbours), its distance from the defect in Å, C_Q in MHz in the perfect film in r²SCAN, the same here in r²SCAN, LAK and HSE06, and η here in r²SCAN", "rows": ["O 90 (Ga3) 2.07 4.31 5.78 5.39 5.97 0.71", "Ga 44 (4 O, was 5 O) 2.28 11.5 -15.8 -15.8 -16.3 0.67", "O 166 (Ga3) 2.30 4.07 4.81 4.59 4.99 0.46", "O 144 (Ga2Zn2) 2.81 -2.32 -1.82 -1.76 -1.89 0.90", "O 111 (Ga2Zn) 2.84 5.80 5.07 4.71 5.24 0.20", "O 130 (Ga4, was Ga3) 2.91 3.44 3.21 3.03 3.37 0.39", "O 150 (Ga3) 3.25 5.15 5.10 4.79 5.21 0.30", "Ga 34 (5 O) 3.41 -5.7 4.3 4.3 4.6 0.23", "Ga 21 (4 O) 3.42 19.7 16.6 16.5 17.5 0.59", "O 76 (Ga3) 3.45 4.61 3.42 3.23 3.57 0.72", "O 74 (Ga2Zn) 3.49 4.68 4.21 3.77 4.45 0.87", "Ga 38 (5 O) 3.51 -10.7 12.8 13.1 13.3 0.58", "Zn 63 (5 O) 3.53 -13.0 12.8 13.1 12.9 0.96", "O 107 (GaZn2) 3.55 5.18 5.22 4.77 5.42 0.38", "Ga 27 (4 O) 3.72 9.1 8.2 8.4 8.5 0.81", "O 86 (Ga2Zn2) 3.89 2.72 2.98 2.82 3.11 0.13", "O 131 (Ga3Zn) 3.95 3.65 3.53 3.34 3.69 0.45"]}, "run_times": ["r²SCAN ground state, with core levels and field gradients, in VASP, 2 runs (173 to 174 atoms): 527 to 620 s each on 16 vCPUs (AMD EPYC, Intel Xeon).", "LAK ground state, with core levels and field gradients, in VASP (173 atoms): 451 s on 16 vCPUs (Intel Xeon).", "HSE06 ground state, with core levels and field gradients, in VASP (173 atoms): 3,505 s on 16 vCPUs (AMD EPYC)."]}